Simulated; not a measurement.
{"formula": "BaTiSi3O9", "space_group": "P-6c2", "property": "the elastic constants, and the bulk, shear and Young's moduli", "method": {"name": "small strains, starting from the crystal as relaxed in r²SCAN", "program": "VASP 6.6.1", "run_in": "r²SCAN", "as_run": ["VASP strained the relaxed crystal, in r²SCAN."], "in_general": "The cell is strained slightly along each independent direction, its atoms are relaxed, and the elastic constants are read from the stresses, in the ground state's own method and magnetic order. The moduli are Hill's means for a dense polycrystal at 0 K. They say how a perfect crystal gives at first, and nothing of when it yields or breaks. Our DFT code, VASP or ABINIT gives the forces and stresses, and our own scripts fit the constants to them. Outside our DFT code they also relax the atoms, and they correct VASP's stress for its cutoff."}, "notes": ["VASP strained the relaxed crystal, in r²SCAN."], "values": {"bulk_modulus_in_GPa": 121, "shear_modulus_in_GPa": 62, "Young's_modulus_in_GPa": 159}, "structure": {"cell": {"a": 6.653, "c": 9.795}, "sites": [["Ba", "2a", 0, 0, 0], ["Ti", "2c", "1/3", "2/3", 0], ["Si", "6k", 0.448, 0.0443, 0.25], ["O", "6k", 0.4122, 0.2722, 0.25], ["O", "12l", 0.0968, 0.4211, 0.113]], "relaxed_in": "r²SCAN", "starting_structure": "a measured one from the Crystallography Open Database"}, "notes_on_the_results": {"notes": ["Elastic constants in GPa (atoms relaxed under strains of about 1%, x along a and y in the plane of a and b): C₁₁ = 197, C₁₂ = 68.8, C₁₃ = 83.8, C₃₃ = 223, C₄₄ = 59.1.", "A polycrystal, by Hill's mean: bulk modulus 121 GPa, shear modulus 61.9 GPa, Young's modulus 159 GPa, Poisson's ratio 0.28."]}, "run_times": {"this_calculation": ["The learned potential PET-OMat, finite-difference Hessian to precondition DFT's relaxation, 5 runs (28 atoms): 12 to 15 s each on 4 vCPUs, summing to 66 s.", "VASP, r²SCAN relaxation in a fixed cell for the elastic constants, 5 runs (28 atoms, 75 k-points): from 8.0 min (2 steps) to 26 min (5 steps) on 16 vCPUs (AMD EPYC), summing to 66 min.", "Together these used 18 vCPU-hours."]}}